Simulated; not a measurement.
{"formula": "YMg2Pt3", "space_group": "P4/mmm", "property": "Bader charges", "method": {"name": "r²SCAN, with Bader's analysis of the density", "program": "our DFT code", "known_error": "In our tests on over 100 crystals, our DFT code's and VASP's mean charges of an element differed by 0.01 e in the median, and by about 0.3 e at most, in perchlorates, where our DFT code's match a calculation with all the electrons."}, "notes": ["A Bader charge is not an oxidation state: in a salt it's usually smaller, and in an alloy it also counts how the atoms share the space.", "Our own script averages the atoms' charges, and gives any maximum of the density on a bond between two like atoms of a non-metal or metalloid to those atoms.", "Electrons between the atoms, as in an electride, count as an atom's unless the density has a maximum there.", "The values leave out spin–orbit coupling."], "values": {"mean_charges_e": {"Y": 1.74, "Mg": 1.62, "Pt": -1.66}, "mean_basin_volumes_Å3": {"Y": 13.5, "Mg": 5.5, "Pt": 27.0}}, "structure": {"cell": {"a": 3.393, "c": 9.152}, "sites": [["Y", "1a", 0, 0, 0], ["Mg", "2g", 0, 0, 0.3457], ["Pt", "1d", 0.5, 0.5, 0.5], ["Pt", "2h", 0.5, 0.5, 0.1855]], "relaxed_in": "r²SCAN", "starting_structure": "a calculated one from the Alexandria database"}, "ground_state": {"method": "r²SCAN", "program": "our DFT code", "energy_above_hull_meV_per_atom": 69, "magnetic_order": "none"}, "run_times": {"this_property": ["Our DFT code, r²SCAN single point with Bader charges (6 atoms, 800 k-points): 15 s on 4 vCPUs (AMD EPYC)."]}}